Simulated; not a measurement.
{"formula": "CaV4O9", "space_group": "P4/n", "property": "vacancy", "of": {"defect": "Ca vacancy", "charge": 0}, "method": {"name": "r²SCAN+U (U = 1 eV on V) supercell, relaxed in a fixed cell", "program": "dft"}, "notes": ["It is in an antiferromagnetic supercell of 112 atoms that repeats every 11.7 Å.", "In the compound the chemical potential of Ca is at most its element's, and wherever it is lower, the vacancy costs less by as much.", "Only the neutral defect was calculated, though in a crystal with a gap a charged one may cost less.", "The remaining notes are on the crystal's structure and ground state.", "r²SCAN+U can choose the wrong magnetic order, or give one to a crystal that really has none.", "A U can give moments to a compound with one d electron that really has none, as it does the metal SrVO₃, and VO₂, whose ions really pair."], "caution": "The crystal's structure or ground state is in some doubt; see the notes after the results.", "values": {"formation_energy_with_its_atom_put_in_its_element_eV": 7.78, "element_as": "fcc Ca (space group Fm-3m)", "change_of_net_moment_muB": 0.0}, "structure": {"origin_choice": 2, "cell": {"a": 8.302, "c": 5.012}, "sites": [["Ca", "2c", 0.25, 0.25, 0.3363], ["V", "8g", 0.0366, 0.6589, 0.1304], ["O", "2a", 0.25, 0.75, 0], ["O", "8g", 0.0005, 0.3225, 0.5557], ["O", "8g", 0.0435, 0.1431, 0.0338]], "relaxed_in": "r²SCAN+U (U = 1 eV on V)", "starting_structure": "a measured one from the Crystallography Open Database"}, "ground_state": {"method": "r²SCAN+U", "program": "dft", "energy_above_hull_meV_per_atom": 8, "magnetic_order": "antiferromagnetic", "kind_of_order_is_decided_in_this_method": false}, "notes_on_the_results": {"notes": ["Relaxing moves the nearest atoms: 8 O by 0.05 to 0.22 Å outwards.", "The crystal's gap in r²SCAN+U is 2.33 eV, and the vacancy leaves 4.0 empty states in it, about 1.0 eV above the valence band (from 0.8 to 1.3 eV in this cell), and 2.0 empty states in it, about 1.9 eV above the valence band. Further empty levels lie down to about 0.3 eV under the conduction band, and its filled levels lie up to about 0.2 eV above the valence band.", "If Ca's charge in the crystal is +2, as was assumed, its vacancy leaves two holes. A U can hold them on single atoms, so relaxations were started with them on chosen atoms, and with none chosen. In the lowest, they go mainly to 1 V at 3.4 Å and 1 V at 3.7 Å from the empty site. The moment within those atoms' spheres is 0.1 μB, against 0.7 in the crystal. Of the three starts, one ended in that state. The start on 1 V at 3.4 Å and 1 V at 5.5 Å ended with them on 1 V at 3.4 Å and 1 V at 5.5 Å, 0.23 eV higher. The start with none chosen ended with them on 2 V at 3.4 Å, at about the same energy, and with a net moment of 2.0 μB in the cell against the lowest's 0.0. No start put a lone hole on a single anion. Other placements may be lower.", "A learned potential (PET-OMat) gave DFT its first guess, and found no other low minimum by pushing the atoms around this vacancy. Two further starting structures for DFT had a new bond between two of the vacancy's anions. Those gave no clearly lower form.", "The remaining notes are on the crystal's structure and ground state.", "The magnetic order is undecided, since the lowest states are too close to rank with confidence."]}, "run_times": {"this_property": ["The learned potential PET-OMat, relaxations of a supercell with a vacancy (111 atoms, 1 defect position): 1.7 min on 16 vCPUs (Intel Xeon).", "r²SCAN+U relaxation in a fixed cell, 10 runs (9 k-points, spin-polarised): from 5.1 min (112 atoms, 5 steps) to 17 min (111 atoms, 14 steps) on 16 vCPUs (AMD EPYC), summing to 1.8 h.", "r²SCAN+U single point, 2 runs (56 atoms, spin-polarised): 31 s (18 k-points) and 76 s (32 k-points) on 4 vCPUs (Intel Xeon).", "r²SCAN+U single point, 2 runs (111 atoms, 16 k-points, spin-polarised): 3.1 to 3.4 min each on 16 vCPUs (AMD EPYC).", "Together these used 31 vCPU-hours.", "Its runs, timed or not, include those on the perfect crystal, but not any shared ones behind its element's energy."]}}